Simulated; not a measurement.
{"formula": "Y2AuB2", "space_group": "Cmmm", "property": "Mössbauer parameters", "of": {"nucleus": "197Au"}, "method": {"name": "r²SCAN", "program": "dft", "known_error": "Those of linear gold(I) were 11 to 38% too small, and those of square-planar gold(III) up to 1.9 mm/s off, most of all where the measured one is near zero. These runs use the DFT code's usual PAW data, as the ground state did."}, "notes": ["The hyperfine field rests on the calculated magnetic order, leaves out its orbital and dipolar parts, which can be as large, and isn't given as a value. It has hardly been tested at this nucleus, and may be several times off.", "Spin–orbit coupling is left out, which can move the gradients at and beside Au. In our tests it moved some heavy elements' by next to nothing, and Bi's in Bi₂Se₃ by over half.", "The gradients are those of the magnetic state, whose order, uneven filling of the orbitals or slight distortion can give a site a gradient or an asymmetry that the structure's symmetry forbids.", "The line was fitted to shifts from −1.47 to +2.45 mm/s, so one outside that range may be further off."], "caution": "The crystal's structure or ground state is in some doubt; see the notes after the results.", "values": {"sites": {"Au": {"isomer_shift_mm_per_s": null, "quadrupole_splitting_mm_per_s": 0.47, "Vzz_1e21_V_per_m2": 4.2, "asymmetry": 0.64, "Vzz_axis": "along c", "contact_hyperfine_field_T": null}}}, "structure": {"cell": {"a": 3.206, "b": 14.534, "c": 3.616}, "sites": [["Y", "4i", 0, 0.1362, 0], ["Au", "2c", 0.5, 0, 0.5], ["B", "4j", 0, 0.2691, 0.5]], "relaxed_in": "r²SCAN", "starting_structure": "a calculated one from the Open Quantum Materials Database"}, "ground_state": {"method": "r²SCAN", "program": "dft", "energy_above_hull_meV_per_atom": 102, "magnetic_order": "ferromagnetic", "kind_of_order_is_decided_in_this_method": false}, "notes_on_the_results": {"notes": ["The parameters are for atoms at rest. Velocities are for the γ ray of 77.3 keV. The splitting has the sign of eQVzz, for the ground level's tabulated quadrupole moment Q of +547 mb (Stone, IAEA, INDC(NDS)-0833, 2021).", "At Au the isomer shift comes out as +5.70 mm/s.", "At Au, a coarser mesh of k-points changes the quadrupole splitting by 0.03 mm/s.", "At Au the calculation gives a contact hyperfine field of +0.3 T, counted as positive along the crystal's net spin moment.", "By Löwdin's projections in the DFT code, Au's d orbitals hold 9.63 electrons, and dxy + dx²−y² − (dxz + dyz)/2 − dz² is 0.00, with z along the axis of Vzz. These counts move charge from anions to cations, so they compare only between sites with like neighbours, and to about 0.03 electron. A positive imbalance makes Vzz more positive, but uneven p orbitals, which aren't counted, often outweigh it.", "The isomer shift is against a source in Pt, from the density at the nucleus by a straight line that is fitted to the measured shifts of 12 sites. It misses those by nearly a fifth of their range, so the shift isn't given as a value.", "The remaining notes are on the crystal's structure and ground state.", "The magnetic order is undecided, since the lowest states are too close to rank with confidence. DFT often gives a metal weak moments that the real one lacks, so this one's may not be real."]}, "run_times": {"this_property": ["r²SCAN single point with electric field gradients (5 atoms, 4,680 k-points, spin-polarised): 5.8 min on 4 vCPUs (Intel Xeon).", "r²SCAN single point with electric field gradients on a coarser k-mesh as a check (5 atoms, 2,400 k-points, spin-polarised): 2.9 min on 4 vCPUs (Intel Xeon).", "r²SCAN single point (5 atoms, 1,050 k-points, spin-polarised): 44 s on 4 vCPUs (AMD EPYC).", "Together these used 38 vCPU-minutes."]}}